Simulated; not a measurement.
{"formula": "Bi5Ga3Cl12", "space_group": "R-3c", "property": "effective masses", "method": {"name": "r²SCAN+rVV10 without spin–orbit coupling or phonons, as the bare bands' conductivity masses, averaged over each edge's carriers at 300 K", "program": "The DFT code and BoltzTraP2 26.3.1"}, "notes": ["A carrier's mass is the harmonic mean over directions.", "The distance to the next band is the least at one k-point, among the states within 0.1 eV of the edge.", "Spin–orbit coupling on its heavy atoms can change the masses markedly.", "Spin–orbit coupling splits a degenerate valence top, and can make the holes' density-of-states mass lighter.", "Coordinates of k are in the reciprocal axes of the conventional cell.", "The remaining notes are on the crystal's structure and ground state.", "A measured crystal that otherwise matches it is reported with a distortion to a lower symmetry, which the calculated one lacks.", "Without spin–orbit coupling, the gap in r²SCAN+rVV10 of a compound of Pb, Bi or Po can be far wider than the real one, as it is in PbTe and Bi₂Te₃.", "With spin–orbit coupling a gap in r²SCAN+rVV10 is usually too narrow, so it needn't be nearer the real one than the gap without."], "caution": "Some of these results are doubtful; see the notes after them.", "structure": {"cell": {"a": 11.753, "c": 29.937}, "sites": [["Bi", "12c", 0, 0, 0.1714], ["Bi", "18e", 0.1606, 0, 0.25], ["Ga", "18e", 0.5256, 0, 0.25], ["Cl", "36f", 0.0046, 0.4226, 0.1902], ["Cl", "36f", 0.0559, 0.2169, 0.4095]], "relaxed_in": "r²SCAN+rVV10", "starting_structure": "a measured one from the Crystallography Open Database"}, "values": {"electron_mass_mₑ": 4.8, "electron_masses_by_direction_mₑ": {"in the ab plane": 4.9, "along c": 4.8}, "electron_density_of_states_mass_mₑ": 8.8, "effective_density_of_conduction_states_at_300_K_per_cm3": 6.5e+20, "conduction_bottom_at": "zone-boundary point k = (0, 0.5, 1)", "distance_to_the_next_conduction_band_eV": 0.0, "hole_mass_mₑ": 7.1, "hole_masses_by_direction_mₑ": {"in the ab plane": 11, "along c": 4.1}, "hole_density_of_states_mass_mₑ": 9.1, "effective_density_of_valence_states_at_300_K_per_cm3": 6.9e+20, "valence_top_at": "Γ", "distance_to_the_next_valence_band_eV": 0.0}, "ground_state": {"method": "r²SCAN+rVV10", "program": "dft", "energy_above_hull_meV_per_atom": 0, "magnetic_order": "none"}, "notes_on_the_results": {"notes": ["Two bands meet at the conduction bottom, to within 5 meV.", "Two bands meet at the valence top, to within 5 meV.", "A check of the slopes at some points suggests that the interpolation makes the holes about 9% too heavy.", "The remaining notes are on the crystal's structure and ground state.", "The crystal's relaxation began in space group R3c with 40 atoms in the primitive cell, and ended within 0.03 Å of the higher symmetry of space group R-3c.", "The ground state's band edges weren't searched for again with spin–orbit coupling, so its gap with that may be too wide."], "on_the_method": {"known_error": "We have no test on bands as narrow as its electrons' and holes', whose masses depend strongly on the functional, and whose real carriers often hop as small polarons."}}, "run_times": {"this_property": ["r²SCAN+rVV10 single point with band energies, 6 runs (40 atoms, 2×2×2 k-mesh): from 8 s (bands at 1 k-point) to 6.6 min (bands at 320 k-points) on 16 vCPUs (AMD EPYC), summing to 16 min.", "BoltzTraP2, band interpolation and Boltzmann transport (40 atoms, 11 bands, 137 irreducible k-points): 4 s on 4 vCPUs (AMD EPYC).", "Together these used 4.2 vCPU-hours."]}}